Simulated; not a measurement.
{"formula": "CaLaNi2In4", "space_group": "Amm2", "property": "electric field gradients and quadrupole couplings", "method": {"name": "r²SCAN", "program": "our DFT code", "known_error": "In our tests on 74 crystals, 83 quadrupole couplings of various elements lay typically 10% from the measured ones, and within 25% four times in five, though small ones can be far off."}, "notes": ["The gradients are for atoms at rest. Vzz is the tensor's principal value of largest size. A coupling is the size of eQVzz/h, for the isotope's tabulated quadrupole moment Q (Stone, IAEA, INDC(NDS)-0833, 2021). A site's number counts its element's sites in the structure's order.", "Spin–orbit coupling is left out, which can move the gradients at and beside In. In our tests it moved some heavy elements' by next to nothing, and Bi's in Bi₂Se₃ by over half."], "caution": "Some of these results are doubtful; see the notes after them.", "values": {"sites": {"Ca": {"Vzz_1e21_V_per_m2": 2.17, "asymmetry": 0.97, "isotope": "43Ca", "quadrupole_coupling_size_MHz": 2.14, "highest_NQR_line_MHz": 0.412}, "La": {"Vzz_1e21_V_per_m2": 8.09, "asymmetry": 0.18, "isotope": "139La", "quadrupole_coupling_size_MHz": 40.3, "highest_NQR_line_MHz": 8.61}, "Ni1": {"Vzz_1e21_V_per_m2": -2.59, "asymmetry": 0.4, "isotope": "61Ni", "quadrupole_coupling_size_MHz": 10.1, "highest_NQR_line_MHz": 5.2}, "Ni2": {"Vzz_1e21_V_per_m2": -3.14, "asymmetry": 0.89, "isotope": "61Ni", "quadrupole_coupling_size_MHz": 12.3, "highest_NQR_line_MHz": 6.91}, "In1": {"Vzz_1e21_V_per_m2": 11.7, "asymmetry": 0.16, "Vzz_axis": "at 54° to its shortest bond (to Ni)", "isotope": "115In", "quadrupole_coupling_size_MHz": 218, "highest_NQR_line_MHz": 36.3}, "In2": {"Vzz_1e21_V_per_m2": 7.55, "asymmetry": 0.4, "Vzz_axis": "at 69° to its shortest bond (to Ni)", "isotope": "115In", "quadrupole_coupling_size_MHz": 141, "highest_NQR_line_MHz": 23.2}}}, "structure": {"cell": {"a": 7.556, "b": 4.39, "c": 10.594}, "sites": [["Ca", "2a", 0, 0, 0], ["La", "2b", 0.5, 0, 0.1203], ["Ni", "2a", 0, 0, 0.2761], ["Ni", "2b", 0.5, 0, 0.8451], ["In", "4c", 0.1939, 0, 0.7135], ["In", "4c", 0.2965, 0, 0.4091]], "relaxed_in": "r²SCAN", "starting_structure": "a calculated one from the Open Quantum Materials Database"}, "ground_state": {"method": "r²SCAN", "program": "our DFT code", "energy_above_hull_meV_per_atom": 19, "magnetic_order": "none"}, "notes_on_the_results": {"notes": ["By Löwdin's projections, In1's p orbital along the axis of Vzz holds 0.71 electrons, and the two across it 0.82 each on average; In2's p orbital along the axis of Vzz holds 0.71 electrons, and the two across it 0.80 each on average. These counts move charge from anions to cations, so they compare only between sites with like neighbours, and to about 0.03 electron. In our tests an imbalance of under 0.2 electron followed the gradient poorly.", "The gradient at Ni1 and Ni2 is less sure than the known error says. In our repeats of gradients over 0.3 × 10²¹ V/m² that passed our other checks, our DFT code's and VASP's sizes differed by over a quarter at 17 of 48 sites of Ni and 12 of 44 of Ir, against 4% of all others.", "At Ca, La, Ni1 and Ni2, a coarser mesh of k-points may change the gradient by up to a quarter, or by 0.04 × 10²¹ V/m² where it is small.", "Where the asymmetry is near 1, Vzz's sign and axis say little."]}, "run_times": {"this_property": ["Our DFT code, r²SCAN single point with electric field gradients, 2 runs (8 atoms): 22 s (1,080 k-points) and 43 s (2,240 k-points) on 16 vCPUs (AMD EPYC).", "Our DFT code, r²SCAN single point (8 atoms, 540 k-points): 79 s on 4 vCPUs (AMD EPYC).", "Together these used 23 vCPU-minutes."]}}